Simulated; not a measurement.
{"formula": "KCd(CO3)F", "space_group": "P-6c2", "property": "piezoelectric response", "method": {"name": "r²SCAN, from the Berry phases and stresses of strained cells, the Born charges and the vibrations at Γ, at 0 K", "program": "dft", "known_error": "In our tests of r²SCAN on three crystals like wurtzite, d₃₃ was 2 to 20% from the measured one, and a soft crystal's coefficients, or those whose electrons' and atoms' parts largely cancel, can be much further off."}, "notes": ["The coefficients are the independent ones of one domain, in Voigt's notation, with x along a and y in the plane of a and b. e is for a held strain, and d for a free crystal. Both change sign in the inverted crystal.", "The remaining notes are on the crystal's structure and ground state.", "The gap in r²SCAN is typically 20 to 30% too narrow, by our tests."], "caution": "The crystal's structure or ground state is in some doubt; see the notes after the results.", "structure": {"cell": {"a": 5.124, "c": 8.9}, "sites": [["K", "2a", 0, 0, 0], ["Cd", "2d", "1/3", "2/3", 0.25], ["C", "2f", "2/3", "1/3", 0.25], ["O", "6k", 0.3858, 0.1308, 0.25], ["F", "2c", "1/3", "2/3", 0]], "relaxed_in": "r²SCAN", "starting_structure": "a measured one from the Crystallography Open Database"}, "values": {"largest_longitudinal_e_C_per_m2": 0.15, "largest_longitudinal_d_pC_per_N": 3.9, "largest_shear_d_pC_per_N": 7.9, "size_of_hydrostatic_d_pC_per_N": 0.0, "largest_longitudinal_g_mV_m_per_N": 50.1, "largest_thickness_coupling_k2_percent": 0.4, "largest_shear_thickness_coupling_k2_percent": 1.5, "largest_clamped_film_e31f_C_per_m2": 0.23, "largest_harvesting_figure_GPa": 0.67, "e_C_per_m2": {"e22": -0.15}, "d_pC_per_N": {"d22": -3.9}, "elastic_constants_GPa": {"C11": 79.1, "C12": 41.0, "C13": 26.9, "C33": 106, "C44": 15.9}}, "ground_state": {"method": "r²SCAN", "program": "dft", "energy_above_hull_meV_per_atom": 0, "magnetic_order": "none"}, "notes_on_the_results": {"notes": ["The longitudinal e is largest in size along the lattice's [1 −1 0], at −0.15 C/m². Of that, −0.27 comes from the electrons with the atoms held, and +0.12 from the atoms' shifts, to which the vibration at 221 cm⁻¹ (57% O, 26% Cd and 14% C, by kinetic energy) gives +0.38.", "A plate's most nearly longitudinal thickness vibration has a coupling k² of up to 0.4%, with the plate's normal along the lattice's [1 −1 0]. Along it, the static permittivity with the cell held is 8.8, and the stiffness against stretching is 79 GPa. A shear thickness vibration's k² is up to 1.5%, with the normal along a. Its motion is along (x, y, z) = (0.00, 1.00, 0.00), with an e of 0.15 C/m² in size and a stiffness at zero field of 19.1 GPa. The static permittivity along that normal is 8.8.", "In a film that its substrate holds in the plane, the transverse coefficient e₃₁,f, which is the charge on its faces for a stretch in the plane, is up to 0.23 C/m² in size, with the film's normal along the lattice's [1 −1 0]. With that normal, e₃₁,f is +0.23 C/m² for a stretch along (x, y, z) = (0.50, 0.87, 0.00), against +0.05 for one across that. Of the +0.23, +0.41 comes from the electrons with the atoms held, and −0.18 from the atoms' shifts, to which the vibration at 221 cm⁻¹ (57% O, 26% Cd and 14% C, by kinetic energy) gives −0.57. The harvesting figure e₃₁,f²/ε is up to 0.67 GPa, with the normal along the lattice's [1 −1 0], where the film's relative permittivity is 8.8.", "In size, the largest longitudinal d is 3.9 pC/N, along the lattice's [1 −1 0]. The largest voltage coefficient g of a plate with electrodes on its faces, which is d over the free crystal's permittivity, both along its normal, is 50.1 mV m/N, along the lattice's [1 −1 0]. The largest shear coefficient of any cut is 7.9 pC/N in size, with the field along a, and the shear in a plane that contains the field. The crystal isn't polar, so an equal pressure on all sides gives no polarisation.", "The remaining notes are on the crystal's structure and ground state.", "Learned potentials relaxed some other structures of this formula and put them higher, and DFT didn't calculate them, so one may still be lower."]}, "run_times": {"this_property": ["r²SCAN DFPT Γ-point phonons, permittivity and Born charges with their ground state (14 atoms, 75 k-points, further k-points of its own for the field's response): 28 s on 16 vCPUs (AMD EPYC).", "r²SCAN single point with Berry-phase polarisation, 5 runs (14 atoms, 75 k-points): 10 to 14 s each on 4 vCPUs (AMD EPYC), summing to 58 s.", "Together these used 11 vCPU-minutes."]}}